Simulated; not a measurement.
{"formula": "In2Ti2O7", "space_group": "C2/m", "property": "point defect", "of": {"defect": "In on Ti's site"}, "method": {"name": "r²SCAN supercell at one k-point, searched from several starting structures in PBEsol, corrected for its size, and set against HSE06's band edges", "program": "VASP 6.6.1, with our DFT code for the band edges and the permittivity, and pydefect 0.10.1 for the correction"}, "notes": ["Charges from +3 to −1 were calculated, in a supercell of 66 atoms whose images lie 10.4 Å apart. There, at one mean-value k-point, away from Γ, VASP relaxed 22 defect structures with PBEsol, and then, with r²SCAN, the best at each charge that the defect held. A relaxation stops, often at its first step in the second functional, once it is predicted to gain under 4 meV more in the first or 8 meV in the second, and that gain is counted. One that runs out of steps may have up to 50 meV left. The size correction (after Kumagai and Oba) uses a static permittivity of 10.6 to 18.1 by axis.", "Its structure at a charge of +1 isn't described here, and may differ by bonds that are broken or made. Only the nearest neighbours are listed, so longer bonds may be left out. In such a compound of Ti, HSE06's gap may be too wide as well as too narrow, and the levels' depths err with it. The edges' error also passes into the formation energies of charged states, and of those with a shallow or localised carrier.", "The remaining notes are on the crystal's structure and ground state.", "In a wide-gap oxide of Ti, V, Nb, Ta, Mo or W, the gap in r²SCAN is typically 0 to 15% below the measured edge of absorption, by our tests."], "caution": "Some of these results are doubtful; see the notes after them.", "values": {"host_band_gap_eV": 4.86, "stable_charges": null, "transition_levels": [{"charges": "+2/+1", "above_valence_band_eV": null, "below_conduction_band_eV": null}, {"charges": "+1/-1", "above_valence_band_eV": null, "below_conduction_band_eV": null}], "formation_energy_with_fermi_level_at_valence_band_top_eV": {"+3": 0.04, "+2": -0.31, "+1": null, "-1": 3.88}, "formation_energy_with_fermi_level_in_mid_gap_eV": 1.45, "growth_for_these_energies": {"favours_the_defect": "most", "chemical_potentials_from_elements_at_0_K_eV": {"In": -2.98, "Ti": -7.78}, "in_equilibrium_with": ["the phases into which the crystal would decompose, in its place", "O₂ gas at 1000 K and 1 bar", "solid In₂O₃ from the Materials Project", "solid TiO₂ from the Materials Project"]}, "opposite_growth": {"chemical_potentials_from_elements_at_0_K_eV": {"In": 0.0, "Ti": -3.81}, "in_equilibrium_with": ["the phases into which the crystal would decompose, in its place", "elemental In", "solid In₂O₃ from the Materials Project", "solid TiO₂ from the Materials Project"], "adds_to_formation_energy_eV": 0.99}, "unpaired_electrons": {"+2": 1, "+1": 0, "-1": 0}}, "structure": {"cell": {"a": 6.493, "b": 9.064, "c": 5.208, "beta": 100.72}, "sites": [["In", "4g", 0, 0.3117, 0], ["Ti", "4i", 0.2501, 0, 0.3994], ["O", "2c", 0, 0, 0.5], ["O", "4i", 0.429, 0, 0.7271], ["O", "8j", 0.2322, 0.1699, 0.2062]], "relaxed_in": "r²SCAN", "starting_structure": "a calculated one, made by putting other elements into a structure from the Materials Project or the Crystallography Open Database and relaxing it with the learned potential PET-OMat"}, "ground_state": {"method": "r²SCAN", "program": "our DFT code", "energy_above_hull_meV_per_atom": 33, "magnetic_order": "none"}, "notes_on_the_results": {"notes": ["Aligned by the mean electrostatic potential, HSE06's valence-band top lies 0.67 eV below r²SCAN's, and its conduction-band bottom 0.39 eV above r²SCAN's, whose gap is 3.80 eV with the supercell's settings. Unless it is said below, a deep level stays put while those edges move, so its depth changes by that edge's shift.", "At a charge of −1, it has 5 O at 1.98 to 2.31 Å, where Ti had 5 O at 1.80 to 2.30 Å. At a charge of +2, with one unpaired electron and 94% of the atoms' spin on two O, it has 5 O at 1.98 to 2.21 Å, where Ti had 4 O at 1.80 to 1.88 Å (of which 1 O is now 2.89 Å away), and lies 1.4 Å off the site, and 2 O atoms have moved 0.9 to 1.2 Å off their sites, and two O have formed a bond of 1.34 Å.", "At a charge of +3 it or the atoms near it can rearrange, but the best such structure that was found misses being stable by 0.35 eV where it comes nearest: it has 4 O at 1.95 to 2.21 Å, where Ti had 4 O at 1.80 to 1.88 Å (of which 1 O is now 2.84 Å away), and lies 1.1 Å off the site, and one O atom has moved 1.7 Å off its site, and two O have formed a bond of 1.42 Å.", "These energies put the crystal 33 meV per atom above its competing phases of other formulas, so it is taken as level with them, which narrows the chemical potentials' range or fixes them.", "The following capture's numbers are only for information, and aren't settled, since one of its two states is never stable. At a charge of 0 the defect can capture an electron from the conduction-band bottom, which frees 3.76 eV. The atoms then move, by 3.2 amu^½ Å in mass-weighted distance, and give 1.04 eV to phonons, so the emission peaks at 2.71 eV. Of that relaxation, 0.34 eV is the correction for the cell's size, mostly for the ions' polarisation beyond it. The motion and its forces are only those within the cell. By the forces that set off that motion, the phonons' mean energy is 49 meV, and so the Huang–Rhys factor is 21. That makes the band 0.53 eV wide at half its height in the cold, and 0.62 eV at 300 K. The two states' parabolas cross 1.8 eV up, which is the classical barrier to capture without light. Any error in HSE06's gap passes into these energies. This capture is at the level (0/−1), 1.10 eV above the valence-band top and 3.76 eV below the conduction-band bottom. That isn't among the levels above, since the state at a charge of 0 misses being stable by 0.29 eV where it comes nearest. In that state the hole traps itself. 82% of its orbital is on one O. The O's 3 bonds to In, of 2.02 to 2.13 Å, lengthen by between 0.09 and 0.16 Å.", "The closed shell at a charge of +1 came out unstable beside a stable open one, from whose structure it wasn't started. So a lower form or spin of it may have been missed, and its energy and levels aren't settled.", "These numbers aren't settled, and are only for information. The charges that came out stable are +2 and −1. With the Fermi level at the valence-band top, the formation energy came out at 1.82 eV at a charge of +1. Counted from the valence-band top, the runs put the level (+2/−1) at 1.40 eV.", "With the Fermi level at the valence-band top, the formation energy is 2.78 eV at a charge of 0. By these runs that charge is never stable.", "O₂ is taken as no richer than at 1000 K and 1 bar, and all else is at 0 K. With the Fermi level less than 0.16 eV above the valence-band top, or less than 0.98 eV below the conduction-band bottom, its energy is below zero, so it would form until it had pushed the Fermi level back."], "on_the_method": {"known_error": "This sort of defect wasn't checked systematically, but donors' levels deeper than 0.1 eV were 0.4 eV from measured ones on average, and anion vacancies' 0.6 eV; formation energies were 0.5 eV off for Schottky and Frenkel pairs, nearly all in halides, and a like calculation of neutral oxygen vacancies was 0.8 eV off."}}, "run_times": {"this_property": ["Our DFT code, r²SCAN single point (11 atoms, 64 k-points): 7 s on 4 vCPUs (AMD EPYC).", "Our DFT code, HSE06 single point with band energies (11 atoms, 36 k-points, bands at 5 k-points): 35 s on 16 vCPUs (AMD EPYC).", "Our DFT code, r²SCAN single point with band energies (11 atoms, 144 k-points, bands at 4 k-points): 9 s on 4 vCPUs (AMD EPYC).", "Our DFT code, r²SCAN DFPT Γ-point phonons, permittivity and Born charges with their ground state (11 atoms, 64 k-points, further k-points of its own for the field's response): 20 s on 16 vCPUs (AMD EPYC).", "pydefect, finite-size charge corrections, 32 runs: 2 to 4 s each on 4 vCPUs (AMD EPYC), summing to 73 s.", "Its runs, timed or not, include those on the perfect crystal, and any on an element, but not those behind its hull of competing phases."]}}